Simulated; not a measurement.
{"formula": "K2LaPrO4", "space_group": "P2/m", "property": "relaxed structure and formation energy", "method": {"name": "r²SCAN", "program": "our DFT code", "known_error": "On compounds of trivalent lanthanides with 4f in the core in our tests, it missed measured volumes by 1.5% and five formation enthalpies by 0.1 eV per atom on average. Its competing phases and elements may have used any of our builds. Put on one zero, their energies agreed within 0.13 meV per atom in nine of ten, but about one magnetic run in fifty ended in another state."}, "notes": ["A learned potential took the relaxation's first steps, and DFT finished it. No distortion of lower symmetry was looked for, except any that an order of spins or orbitals brings, so the crystal may be unstable against one.", "The hull is built from a list of measured and predicted phases of these elements, in the same method. Most of those were relaxed by a learned potential and then loosely by DFT, which in a few left the potential's cell as it was.", "A label such as K1 counts that element's sites, in the structure's order.", "Our list of phases has no other structure of this formula, so none was compared.", "Pr is calculated as trivalent, with its 4f electrons held in the core, so their moment and levels are left out. Its PAW file is pslibrary's, regenerated with an added f projector that was set by agreement with VASP.", "Holding 4f in the core leaves false steps in formation energy from one lanthanide to the next. In our tests against measurement, and relative to La₂O₃, the sesquioxides in plain r²SCAN are bound too weakly by 0.4 eV for each Pr, 0.25 for Nd and 0.1 for Sm, and too strongly by up to 0.1 for Tb to Er and 0.2 for Tm. Gd's and Lu's, with 4f in the valence, are 0.15 and 0.2 too weak on that scale. The steps are smaller in alloys. The energy above the hull mostly cancels these steps. A frozen 4f shell overstates the lanthanides' contraction. In our r²SCAN tests against measured cells, insulators' volumes were typically 2% too large with Pr or Nd and 1 to 2% too small with Dy to Tm, against 0.5% too large with Y, La or Lu. Pr's filled 4f level can really lie above the anions' bands, and narrow the gap greatly. Pr₂O₃'s measured optical gap is 3.9 eV (quoted by Boust et al., arXiv:2110.00400), while in our test HSE06 gave 5.3 with Pr's 4f shell frozen.", "The gap in r²SCAN is usually too narrow, unless a real 4f level lies inside it."], "structure": {"cell": {"a": 6.39, "b": 3.689, "c": 6.589, "beta": 108.87}, "sites": [["K", "1a", 0, 0, 0], ["K", "1e", 0.5, 0.5, 0], ["La", "1f", 0, 0.5, 0.5], ["Pr", "1g", 0.5, 0, 0.5], ["O", "2m", 0.2329, 0, 0.6937], ["O", "2n", 0.2701, 0.5, 0.3053]], "relaxed_in": "r²SCAN", "before_relaxation": {"source": "a calculated one from the Alexandria database", "space_group": "P2/m", "cell": {"a": 6.414, "b": 3.703, "c": 6.661, "beta": 108.72}, "sites": [["K", "1a", 0, 0, 0], ["K", "1e", 0.5, 0.5, 0], ["La", "1f", 0, 0.5, 0.5], ["Pr", "1g", 0.5, 0, 0.5], ["O", "2m", 0.2318, 0, 0.6911], ["O", "2n", 0.2708, 0.5, 0.3079]]}}, "values": {"formation_energy_eV_per_atom": -2.825, "energy_above_hull_meV_per_atom": 0, "band_gap_eV": 4.0, "gap_is_direct": true, "least_direct_gap_eV": 4.0, "density_g_per_cm3": 4.77, "volume_Å3_per_atom": 18.37, "magnetic_order_without_4f_moments": "none", "dimensions_of_bonding": 3, "is_polar": false, "nearest_neighbours_Å": {"Pr–O": 2.44, "La–O": 2.45, "K–O": 2.85}, "neighbours": {"K1": "6 O (4 at 2.86 and 2 at 2.87 Å) [KO₆ octahedron, angles 80 to 100°]", "K2": "6 O (2 at 2.85 and 4 at 2.86 Å) [KO₆ octahedron, angles 80 to 100°]", "La": "6 O (4 at 2.45 and 2 at 2.46 Å) [LaO₆ octahedron, angles 82 to 98°]", "Pr": "6 O (2 at 2.44 and 4 at 2.45 Å) [PrO₆ octahedron, angles 82 to 98°]", "O1": "1 Pr at 2.44 Å, 2 La at 2.45 Å and 3 K (2 at 2.86 and 1 at 2.87 Å)", "O2": "2 Pr at 2.45 Å, 1 La at 2.46 Å and 3 K (1 at 2.85 and 2 at 2.86 Å)"}, "shortest_distances_of_other_pairs_Å": {"K–K": 3.69, "La–La": 3.69, "Pr–Pr": 3.69, "La–Pr": 3.69, "K–La": 3.78, "K–Pr": 3.78}, "lowest_mixture_of_other_formulas": [{"formula": "KLaO2", "space_group": "R-3m", "share_of_atoms": 0.5, "formation_energy_eV_per_atom": -2.865, "structure_is_from": "the Materials Project"}, {"formula": "KPrO2", "space_group": "R-3m", "share_of_atoms": 0.5, "formation_energy_eV_per_atom": -2.785, "structure_is_from": "the Materials Project"}], "energy_above_that_mixture_meV_per_atom": 0}, "notes_on_the_results": {"notes": ["Through its 6 O, La shares edges with 2 La and 4 Pr. Through its 6 O, Pr shares edges with 4 La and 2 Pr. That count leaves out K.", "The formation energy is relative to bcc K, double hcp La, double hcp Pr and O₂ molecules.", "No moments survive from a start with parallel spins.", "The band gap is direct, at the zone-boundary point k = (0.5, 0.5, −0.5). Here k is in the reciprocal axes of the conventional cell."]}, "run_times": {"relaxation_and_ground_state": ["The learned potential PET-OMat, first guess at the structure, which DFT may not use (8 atoms): 8 s on 4 vCPUs (AMD EPYC).", "Our DFT code, r²SCAN single point, 2 runs (8 atoms): 15 s (60 k-points, spin-polarised) and 16 s (250 k-points) on 4 vCPUs (Intel Xeon).", "Our DFT code, r²SCAN relaxation (8 atoms, 60 k-points, 5 steps): 14 s on 4 vCPUs (Intel Xeon).", "Our DFT code, r²SCAN single point with band energies, 2 runs (8 atoms, 54 k-points): 12 s (bands at 146 k-points) and 13 s (bands at 33 k-points) on 4 vCPUs (Intel Xeon).", "Together these used 5.2 vCPU-minutes."]}}